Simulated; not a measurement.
{"formula": "CaFeSi2O6", "space_group": "C2/c", "property": "relaxed structure and ground state", "method": {"name": "r²SCAN", "program": "dft", "in_general": "The crystal is relaxed with density functional theory in a plane-wave PAW code, using r²SCAN, a meta-GGA functional, with spin. DFT starts from a learned potential's guess (PET-MAD or PET-OMat) where that lies near the starting structure, and from the starting structure too where the guess goes far. A few collinear magnetic orders are tried wherever a moment survives, and the relaxation keeps the starting symmetry unless such an order lowers it. All this is at 0 K, for perfectly ordered crystals, without zero-point energy, spin–orbit coupling, a Hubbard U or long-range dispersion forces."}, "structure": {"cell": {"a": 9.85, "b": 8.991, "c": 5.237, "beta": 104.45}, "sites": [["Ca", "4e", 0, 0.2001, 0.25], ["Fe", "4e", 0, 0.5898, 0.25], ["Si", "8f", 0.2115, 0.0932, 0.7671], ["O", "8f", 0.1203, 0.4085, 0.1541], ["O", "8f", 0.1357, 0.2475, 0.6763], ["O", "8f", 0.1495, 0.0202, 0.0081]], "relaxed_in": "r²SCAN", "starting_structure": "a measured one from the Crystallography Open Database", "before_relaxation": {"space_group": "C2/c", "cell": {"a": 9.845, "b": 9.029, "c": 5.245, "beta": 104.78}, "sites": [["Ca", "4e", 0, 0.1997, 0.25], ["Fe", "4e", 0, 0.5925, 0.25], ["Si", "8f", 0.2122, 0.0924, 0.7675], ["O", "8f", 0.1196, 0.4099, 0.1523], ["O", "8f", 0.1372, 0.2464, 0.6768], ["O", "8f", 0.1499, 0.0197, 0.0074]]}}, "values": {"volume_Å3_per_atom": 11.23, "density_g_per_cm3": 3.67, "formation_energy_eV_per_atom": -2.801, "cohesive_energy_eV_per_atom": 6.11, "band_gap_eV": 1.11, "least_direct_gap_eV": 1.11, "magnetic_order": "antiferromagnetic", "net_spin_moment_μB_per_formula_unit": 0.0, "largest_atomic_spin_moment_μB": 3.43}, "measured": ["Measured at 298 K: a = 9.845 Å, b = 9.029 Å, c = 5.245 Å and β = 104.78° (Redhammer, American Mineralogist, 2006; COD 9010072). The relaxed volume is 0.4% smaller. In the measured cell, the relaxed fractional coordinates put every atom within 0.03 Å of its measured place."], "notes_on_the_results": {"notes": ["Relaxed CaFeSi₂O₆: space group C2/c, 20 atoms in the primitive cell, 11.23 Å³ per atom, 3.67 g/cm³", "Neighbours: Ca has 8 O (4 at 2.34, 2 at 2.63 and 2 at 2.71 Å). Fe has 6 O (2 at 2.08 and 4 at 2.15 Å) [FeO₆ octahedron, angles 81 to 94°]. Si has 4 O at 1.59 to 1.69 Å [SiO₄ tetrahedron, angles 104 to 118°]. O1 has 1 Si at 1.60 Å, 2 Fe at 2.15 Å and 1 Ca at 2.34 Å. O2 has 1 Si at 1.59 Å, 1 Fe at 2.08 Å (Si–O–Fe 146°) and 1 Ca at 2.34 Å. O3 has 2 Si at 1.67 and 1.69 Å (136° apart) and 2 Ca at 2.63 and 2.71 Å. The shortest Fe–Fe distance is 3.08 Å, Si–Si 3.11 Å, Ca–Si 3.13 Å, Ca–Fe 3.23 Å and Fe–Si 3.30 Å.", "Formation energy: −2.801 eV per atom, from fcc Ca (space group Fm-3m), ferromagnetic bcc Fe (space group Im-3m), Si (space group Fd-3m) and O₂ molecules.", "Magnetism: antiferromagnetic, with no net moment. Spins are opposed in half of the Fe–Fe pairs at 3.08 Å. The spins form (1 1 −1) layers 1.4 to 3.0 Å apart, two up and two down. The moments within atomic spheres, whose radii are about 0.4 of each atom's shortest bond and so grow with it, are Fe ±3.43; O1 ±0.06 and 0.00; O2 ±0.04 μB.", "This is the lowest state found from 11 collinear starts. On the structure relaxed from parallel spins, rougher runs with fewer k-points give the states these energies in meV per Fe, by the share of Fe–Fe pairs that are opposed: this order (half at 2.98 Å, all at 5.83 Å and half at 6.66 Å), −56; half at 2.98 Å, half at 5.83 Å and all at 6.66 Å, −56; half at 2.98 Å, half at 5.83 Å and none at 6.66 Å, −55; half at 2.98 Å, none at 5.83 Å and half at 6.66 Å, −54; parallel, 0; all at 2.98 Å, all at 5.83 Å and none at 6.66 Å, +17.0. With each relaxed and with the full k-points, this state lies 87 meV per Fe below parallel spins. The list leaves out further states, from −1.0 up.", "This order strains the crystal by up to 0.3% and shifts atoms by up to 0.02 Å, which is averaged out in the structure above.", "Band gap (r²SCAN): 1.11 eV, direct. That is in the zone of the magnetic cell, which is twice as large as the crystal's primitive cell and folds its bands."]}, "run_times": {"this_calculation": ["r²SCAN single point, 4 runs (20 atoms): from 9 s (60 k-points, light settings) to 61 s (60 k-points, spin-polarised, light settings) on 4 vCPUs (Intel Xeon), summing to 2.5 min.", "r²SCAN single point, 13 runs (spin-polarised): from 14 s (20 atoms, 64 k-points, light settings) to 58 s (40 atoms, 32 k-points, light settings) on 16 vCPUs, summing to 5.8 min.", "r²SCAN relaxation, 2 runs (spin-polarised): 83 s (20 atoms, 90 k-points, 9 steps) and 2.9 min (40 atoms, 24 k-points, 11 steps) on 16 vCPUs (AMD EPYC).", "r²SCAN single point with band energies, 2 runs (40 atoms, 96 k-points, spin-polarised): 85 s (bands at 61 k-points) and 86 s (bands at 107 k-points) on 16 vCPUs (AMD EPYC).", "Together these used 3.6 vCPU-hours."]}}